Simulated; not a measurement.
{"formula": "LaZn3As3", "space_group": "Pnma", "property": "doping limits", "method": {"name": "r²SCAN supercells of the charged native defects, at one k-point, corrected for their size, and set against HSE06's band edges", "program": "VASP 6.6.1, with our DFT code for the band edges and the permittivity, and pydefect 0.10.1 for the correction", "known_error": "Where two crystals' limits differed by 0.75 eV or more, the one with the lower value had reached the higher measured carrier density in 26 of 26 p-type pairs, mostly against three oxides, and 36 of 47 n-type ones, and in wide gaps the limits can be too hopeful by 0.7 eV or more."}, "notes": ["A limit is the Fermi level at which the first of these native defects costs nothing, and says nothing of whether a dopant dissolves or is shallow."], "caution": "Some of these results are doubtful; see the notes after them.", "structure": {"cell": {"a": 12.613, "b": 4.1, "c": 11.563}, "sites": [["La", "4c", 0.1622, 0.25, 0.0602], ["Zn", "4c", 0.0511, 0.25, 0.7655], ["Zn", "4c", 0.2211, 0.25, 0.3485], ["Zn", "4c", 0.4339, 0.25, 0.9643], ["As", "4c", 0.138, 0.25, 0.5664], ["As", "4c", 0.3543, 0.25, 0.7634], ["As", "4c", 0.4139, 0.25, 0.382]], "relaxed_in": "r²SCAN", "starting_structure": "a measured one from the Crystallography Open Database"}, "values": {"host_band_gap_eV": 0.44, "p_type_limit_above_valence_band_eV": -0.6, "n_type_limit_below_conduction_band_eV": -0.28, "growth_for_these_limits": "the best for each doping"}, "ground_state": {"method": "r²SCAN", "program": "our DFT code", "energy_above_hull_meV_per_atom": 0, "magnetic_order": "none"}, "notes_on_the_results": {"notes": ["The limits are from vacancies of La, Zn and As; interstitial La, Zn and As; the antisites As on La, As on Zn, La on As, La on Zn, Zn on As and Zn on La. Net charges are in brackets, with any spin. With its electrons paired, each is taken at its usual charges, or, if it has none, at growing charges of both signs, up to one that is too great for it, and beyond 4 only as far as its ions' full charges lead. Unpaired electrons are tried where one of those states has a level for them. A listed state needn't be the defect's stable one anywhere in the gap, and at a high charge may include carriers that the host traps beside it. The supercell has 84 atoms, and its images lie 11.6 Å apart. There, at one mean-value k-point, away from Γ, VASP relaxed 144 defect structures with PBEsol, and then, with r²SCAN, each defect's best at each charge that it held. A relaxation stops, often at its first step in the second functional, once it is predicted to gain under 4 meV more in the first or 8 meV in the second, and that gain is counted. One that runs out of steps may have up to 50 meV left. The size correction (after Kumagai and Oba) uses a static permittivity of 23 to 32 by axis, from our DFT code's perturbation theory with r²SCAN. That functional gives this crystal a direct gap of only 0.50 eV, so the permittivity is a rough one, from a coarse k-mesh that avoids the points of high symmetry.", "Aligned by the mean electrostatic potential, HSE06's valence-band top lies 0.08 eV below r²SCAN's, and its conduction-band bottom 0.02 eV above r²SCAN's, whose gap is 0.35 eV with the supercell's settings. The chemical potentials are bounded by the crystal's competing phases, calculated in our DFT code with r²SCAN at 0 K. Any lower form of its own formula is ignored.", "p-type limit: −0.60 eV, counted from the valence-band top into the gap, and so inside the band. Only with the Fermi level there would interstitial Zn (2+) cost nothing. This is in the growth that favours p-type doping most, with chemical potentials, counted from the elements at 0 K, of −3.51 eV for La, −0.34 eV for Zn and −0.16 eV for As, in equilibrium with solid LaAs from the Materials Project and solid ZnAs₂ from the Materials Project.", "In that growth, with the Fermi level at the valence-band top, the formation energies, in the order in which the donors would pin it, are 1.19 eV for interstitial Zn (2+), 2.44 eV for Zn on As (3+), 3.27 eV for La on As (4+), 5.60 eV for La on As (6+), 2.95 eV for interstitial As (3+), 3.25 eV for La on As (3+, spin 1/2), 2.19 eV for Zn on As (2+, spin 1/2), 3.30 eV for interstitial La (3+), 1.29 eV for As on Zn (+), 2.70 eV for interstitial As (2+, spin 1/2), 1.48 eV for La on Zn (+), 1.65 eV for the As vacancy (+), 3.36 eV for La on As (2+), 1.87 eV for interstitial As (+), 2.06 eV for Zn on As (+) and 3.84 eV for La on As (+, spin 1/2). Where a defect costs more at a greater charge, by these energies it never takes that charge with the Fermi level in the gap. Interstitial Zn (2+) has 4 As at 2.45 to 2.56 Å and 1 Zn at 2.46 Å.", "n-type limit: −0.28 eV, counted from the conduction-band bottom into the gap, and so inside the band. Only with the Fermi level there would the La vacancy (3−) and the Zn vacancy (2−) cost nothing. By HSE06's edges that is too near the edge to tell whether n-type doping is hindered. This is in the growth that favours n-type doping most, with chemical potentials, counted from the elements at 0 K, of −3.26 eV for La, −0.02 eV for Zn and −0.57 eV for As, in equilibrium with solid LaZn₁₃ from the Materials Project.", "In that growth, with the Fermi level at the conduction-band bottom, the formation energies, in the order in which the acceptors would pin it, are 0.84 eV for the La vacancy (3−), 0.56 eV for the Zn vacancy (2−), 0.68 eV for Zn on La (−), 3.15 eV for As on La (4−), 2.54 eV for Zn on As (3−), 2.93 eV for As on La (3−, spin 1/2), 2.43 eV for As on La (2−), 1.73 eV for Zn on As (−), 2.22 eV for the As vacancy (−), 2.47 eV for interstitial As (−) and 6.96 eV for La on As (2−). Where a defect costs more at a greater charge, by these energies it never takes that charge with the Fermi level in the gap. For La on As (−) there is only a rough estimate from PBEsol, by which it would pin the Fermi level later. Around the La vacancy (3−), its 7 nearest As (at first 3.06 to 3.25 Å away) move about 0.05 Å outwards, and its 5 nearest Zn (at first 3.42 to 3.69 Å away) move by up to 0.3 Å inwards.", "The As vacancy (3+), the As vacancy (2+), As on La (2+), As on La (+), As on Zn (3+), As on Zn (2+), La on As (5+), Zn on As (5+) and Zn on As (4+) are left out, since each doesn't hold that charge here, and takes electrons from the valence band or from distant atoms. The As vacancy (3−), the As vacancy (2−), interstitial As (3−), interstitial As (2−), As on La (6−), As on La (5−), La on As (4−), La on As (3−) and Zn on As (2−) are left out, since each doesn't hold that charge here, and gives electrons to the conduction band or to distant atoms. Whether a defect holds a charge was tested only in PBEsol or r²SCAN, so a state that is left out might be held with the Fermi level between r²SCAN's band edge and HSE06's. The p-type limit lies beyond r²SCAN's own band edge, so such a state could pin the Fermi level sooner. A hole or an electron in a wide orbital that is made of a band's own states is taken to move with that band's edge from r²SCAN to HSE06. The formation energies above include that change, which is 0.08 eV for interstitial As (2+, spin 1/2), 0.16 eV for La on As (6+), 0.02 eV for La on As (+, spin 1/2), 0.16 eV for Zn on As (3+), 0.08 eV for Zn on As (2+, spin 1/2), 0.03 eV for the As vacancy (−), 0.02 eV for As on La (3−, spin 1/2) and 0.03 eV for Zn on As (3−).", "Another form of this crystal is 3 meV per atom lower, so this one may be unstable to a distortion that this supercell can't hold.", "The remaining notes are on the crystal's structure and ground state.", "In r²SCAN, a gap as narrow as this crystal's is often half the real one, or less."]}, "run_times": {"this_property": ["Our DFT code, r²SCAN single point (28 atoms, 20 k-points): 16 s on 4 vCPUs (Intel Xeon 6975P-C).", "Our DFT code, HSE06 single point with band energies (28 atoms, 24 k-points, bands at 1 k-point): 7.1 min on 32 vCPUs (Intel Xeon).", "Our DFT code, r²SCAN single point with band energies (28 atoms, 32 k-points, bands at 4 k-points): 42 s on 4 vCPUs (Intel Xeon).", "Our DFT code, r²SCAN DFPT permittivity and Born charges with their ground state (28 atoms, 12 k-points): 12 min on 16 vCPUs (Intel Xeon).", "Our DFT code, r²SCAN DFPT Γ-point phonons with their ground state (28 atoms, 12 k-points): 39 min on 16 vCPUs (Intel Xeon).", "pydefect, finite-size charge corrections, 173 runs: 2 to 4 s each on 4 vCPUs, summing to 6.6 min.", "Its runs, timed or not, include those on the perfect crystal, and any on an element, but not those behind its hull of competing phases."]}}